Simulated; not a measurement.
{"formula": "BeAl2O4", "space_group": "Pnma", "property": "relaxed structure and ground state", "method": {"name": "optB88-vdW", "program": "VASP 6.6.1", "in_general": "The crystal is relaxed with density functional theory in VASP, a plane-wave PAW code, using optB88-vdW, a nonlocal van der Waals functional, with spin. DFT starts from a learned potential's guess (PET-MAD or PET-OMat) where that lies near the starting structure, and from the starting structure too where the guess goes far. A few collinear magnetic orders are tried wherever a moment survives, and the relaxation keeps the starting symmetry unless such an order lowers it. All this is at 0 K, for perfectly ordered crystals, without zero-point energy, spin–orbit coupling or a Hubbard U. VASP gives the energies, forces and stresses, and our own optimiser moves the atoms and the cell, with the stress corrected for the finite cutoff."}, "structure": {"cell": {"a": 9.471, "b": 5.514, "c": 4.453}, "sites": [["Be", "4c", 0.0927, 0.25, 0.4332], ["Al", "4a", 0, 0, 0], ["Al", "4c", 0.273, 0.25, 0.9944], ["O", "4c", 0.0904, 0.25, 0.7869], ["O", "4c", 0.4335, 0.25, 0.2407], ["O", "8d", 0.1632, 0.0159, 0.2571]], "relaxed_in": "optB88-vdW", "starting_structure": "a measured one from the Crystallography Open Database", "before_relaxation": {"space_group": "Pnma", "cell": {"a": 9.396, "b": 5.471, "c": 4.424}, "sites": [["Be", "4c", 0.0929, 0.25, 0.4333], ["Al", "4a", 0, 0, 0], ["Al", "4c", 0.2731, 0.25, 0.9949], ["O", "4c", 0.0901, 0.25, 0.7874], ["O", "4c", 0.433, 0.25, 0.2422], ["O", "8d", 0.1631, 0.0154, 0.2568]]}}, "values": {"volume_Å3_per_atom": 8.31, "density_g_per_cm3": 3.63, "formation_energy_eV_per_atom": -3.275, "band_gap_eV": 6.39, "least_direct_gap_eV": 6.39, "magnetic_order": "none"}, "measured": ["Measured at 298 K: a = 9.396 Å, b = 5.471 Å and c = 4.424 Å (Hazen and Finger, Physics and Chemistry of Minerals, 1987; COD 9005861). The relaxed volume is 2.3% larger. In the measured cell, the relaxed fractional coordinates put every atom within 0.01 Å of its measured place."], "notes_on_the_results": {"notes": ["Relaxed BeAl₂O₄: space group Pnma, 28 atoms in the primitive cell, 8.31 Å³ per atom, 3.63 g/cm³", "Neighbours: Be has 4 O (1 at 1.57, 2 at 1.65 and 1 at 1.69 Å) [BeO₄ tetrahedron, angles 98 to 119°]. Al1 has 6 O (2 at 1.88, 2 at 1.91 and 2 at 1.93 Å) [AlO₆ octahedron, angles 83 to 97°]. Al2 has 6 O at 1.87 to 2.03 Å [AlO₆ octahedron, angles 79 to 101°]. O1 has 1 Be at 1.57 Å and 3 Al (2 at 1.88 and 1 at 1.96 Å). O2 has 1 Be at 1.69 Å and 3 Al (1 at 1.87 and 2 at 1.91 Å). O3 has 1 Be at 1.65 Å and 3 Al (1 at 1.91, 1 at 1.93 and 1 at 2.03 Å). The shortest Be–Al distance is 2.53 Å, Al–Al 2.76 Å and Be–Be 3.32 Å.", "Formation energy: −3.275 eV per atom, from hcp Be (space group P6_3/mmc), fcc Al (space group Fm-3m) and O₂ molecules.", "Magnetism: no moments survive from a start with parallel spins.", "Band gap (optB88-vdW): 6.39 eV, direct, at Γ."]}, "run_times": {"this_calculation": ["VASP, optB88-vdW single point, 2 runs (28 atoms): 55 s (80 k-points) and 68 s (24 k-points, spin-polarised, light settings) on 32 vCPUs.", "The learned potential PET-OMat, finite-difference Hessian to precondition DFT's relaxation (28 atoms): 11 s on 4 vCPUs (AMD EPYC).", "VASP, optB88-vdW relaxation (28 atoms, 24 k-points, 3 steps): 2.1 min on 32 vCPUs (Intel Xeon).", "VASP, optB88-vdW single point with band energies (28 atoms, 48 k-points, bands at 90 k-points): 2.5 min on 32 vCPUs (AMD EPYC).", "Together these used 3.6 vCPU-hours."]}}